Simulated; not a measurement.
{"formula": "(H3O)BF4", "space_group": "P-1", "property": "electric field gradients and quadrupole couplings", "method": {"name": "r²SCAN+rVV10", "program": "dft", "known_error": "In our tests on 74 crystals, 83 quadrupole couplings of various elements lay typically 10% from the measured ones, and within 25% four times in five, though small ones can be far off."}, "notes": ["The gradients are for atoms at rest. Vzz is the tensor's principal value of largest size. A coupling is the size of eQVzz/h, for the isotope's tabulated quadrupole moment Q (Stone, IAEA, INDC(NDS)-0833, 2021). A site's number counts its element's sites in the structure's order.", "Our tests had no ²H. Where water or a CH₃, NH₃ or NH₄ group turns, a measured coupling is an average, and can be far smaller.", "The remaining notes are on the crystal's structure and ground state.", "In a crystal of molecules, the gap in r²SCAN+rVV10 was typically 35 to 45% narrower than by G₀W₀ in our tests."], "caution": "The crystal's structure or ground state is in some doubt; see the notes after the results.", "values": {"sites": {"H1": {"Vzz_1e21_V_per_m2": 2.92, "asymmetry": 0.15, "isotope": "2H", "quadrupole_coupling_size_MHz": 0.202, "highest_NQR_line_MHz": 0.159}, "H2": {"Vzz_1e21_V_per_m2": 2.72, "asymmetry": 0.14, "isotope": "2H", "quadrupole_coupling_size_MHz": 0.188, "highest_NQR_line_MHz": 0.148}, "H3": {"Vzz_1e21_V_per_m2": 2.74, "asymmetry": 0.17, "isotope": "2H", "quadrupole_coupling_size_MHz": 0.189, "highest_NQR_line_MHz": 0.15}, "B": {"Vzz_1e21_V_per_m2": -0.35, "asymmetry": 0.38, "Vzz_axis": "towards a neighbouring F", "isotope": "11B", "quadrupole_coupling_size_MHz": 0.348, "highest_NQR_line_MHz": 0.178}, "O": {"Vzz_1e21_V_per_m2": -14.7, "asymmetry": 0.04, "isotope": "17O", "quadrupole_coupling_size_MHz": 9.08, "highest_NQR_line_MHz": 2.72}, "F1": {"Vzz_1e21_V_per_m2": 14.9, "asymmetry": 0.13}, "F2": {"Vzz_1e21_V_per_m2": 15.4, "asymmetry": 0.2}, "F3": {"Vzz_1e21_V_per_m2": 14.8, "asymmetry": 0.05}, "F4": {"Vzz_1e21_V_per_m2": 13.9, "asymmetry": 0.35}}}, "structure": {"cell": {"a": 4.369, "b": 5.927, "c": 6.164, "alpha": 79.58, "beta": 80.3, "gamma": 85.17}, "sites": [["H", "2i", 0.0395, 0.3388, 0.2979], ["H", "2i", 0.1356, 0.8092, 0.8395], ["H", "2i", 0.2482, 0.8186, 0.5699], ["B", "2i", 0.4377, 0.7099, 0.2018], ["O", "2i", 0.0674, 0.8047, 0.6935], ["F", "2i", 0.2599, 0.5307, 0.3328], ["F", "2i", 0.2592, 0.8452, 0.0524], ["F", "2i", 0.2916, 0.3776, 0.9091], ["F", "2i", 0.5022, 0.848, 0.3525]], "relaxed_in": "r²SCAN+rVV10", "starting_structure": "a measured one from the Crystallography Open Database"}, "ground_state": {"method": "r²SCAN+rVV10", "program": "dft", "energy_above_hull_meV_per_atom": 0, "magnetic_order": "none"}, "notes_on_the_results": {"notes": ["By Löwdin's projections, B's p orbital along the axis of Vzz holds 0.52 electrons, and the two across it 0.51 each on average. These counts move charge from anions to cations, so they compare only between sites with like neighbours, and to about 0.03 electron. In our tests an imbalance of under 0.2 electron followed the gradient poorly.", "The remaining notes are on the crystal's structure and ground state.", "Its volume ends 13% smaller and its cell's a ends 8% shorter than in the measured structure from which it began. The calculation leaves out thermal and zero-point expansion."]}, "run_times": {"this_property": ["r²SCAN+rVV10 single point with electric field gradients (18 atoms, 270 k-points): 5 s on 16 vCPUs (AMD EPYC).", "r²SCAN+rVV10 single point (18 atoms, 270 k-points): 10 s on 16 vCPUs (AMD EPYC).", "Together these used 4.0 vCPU-minutes."]}}